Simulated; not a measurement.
{"formula": "KNaCoBr4", "space_group": "P2_1/m", "property": "Bader charges", "method": {"name": "r²SCAN+U+rVV10 (U = 2.3 eV on Co), with Bader's analysis of the density", "program": "our DFT code", "known_error": "In our tests on over 100 crystals, our DFT code's and VASP's mean charges of an element differed by 0.01 e in the median, and by about 0.3 e at most, in perchlorates, where our DFT code's match a calculation with all the electrons."}, "notes": ["A Bader charge is not an oxidation state: in a salt it's usually smaller, and in an alloy it also counts how the atoms share the space.", "Our own script averages the atoms' charges, and gives any maximum of the density on a bond between two like atoms of a non-metal or metalloid to those atoms.", "The remaining notes are on the crystal's structure and ground state.", "In our tests on five chlorides and bromides, the gap in r²SCAN with a U was up to 1.5 eV too narrow.", "r²SCAN+U+rVV10 can choose the wrong magnetic order, or give one to a crystal that really has none."], "structure": {"cell": {"a": 6.975, "b": 7.281, "c": 8.627, "beta": 107.21}, "sites": [["K", "2e", 0.2386, 0.25, 0.0564], ["Na", "2e", 0.228, 0.25, 0.5586], ["Co", "2e", 0.7716, 0.25, 0.6797], ["Br", "2e", 0.5527, 0.25, 0.4077], ["Br", "2e", 0.58, 0.25, 0.8704], ["Br", "4f", -0.0051, 0.4962, 0.2696]], "relaxed_in": "r²SCAN+U+rVV10 (U = 2.3 eV on Co)", "starting_structure": "a calculated one from the Alexandria database"}, "values": {"mean_charges_e": {"K": 0.86, "Na": 0.89, "Co": 1.06, "Br": -0.7}, "mean_basin_volumes_Å3": {"K": 22.0, "Na": 10.4, "Co": 13.5, "Br": 40.8}}, "ground_state": {"method": "r²SCAN+U+rVV10", "program": "our DFT code", "energy_above_hull_meV_per_atom": 28, "magnetic_order": "antiferromagnetic"}, "run_times": {"this_property": ["Our DFT code, r²SCAN+U+rVV10 single point with Bader charges (28 atoms, 48 k-points, spin-polarised): 1.8 min on 16 vCPUs (Intel Xeon)."]}}